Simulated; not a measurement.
{"formula": "C5H10Br2O2", "space_group": "P2_1/c", "property": "spin–orbit splittings at the band edges", "method": {"name": "r²SCAN with spin–orbit coupling", "program": "dft", "known_error": "In our tests on 11 semiconductors with no atom heavier than tellurium, r²SCAN's split-off energies were typically 5% under the measured ones (in Carrier and Wei, arXiv:cond-mat/0403409), while its gaps are usually too narrow, and its spin splittings have had only one test against measurement (Sakano et al., arXiv:1205.3005)."}, "notes": ["The bands, and so the gap, were made self-consistent with spin–orbit coupling, with no atom moved.", "The crystal has an inversion, which with time reversal keeps every level twofold, so no band's spins are split.", "Coordinates of k are in the reciprocal axes of the conventional cell.", "The remaining notes are on the crystal's structure and ground state.", "In a crystal of molecules, the gap in r²SCAN+rVV10 was typically 35 to 45% narrower than by G₀W₀ in our tests."], "structure": {"cell": {"a": 5.51, "b": 9.421, "c": 15.408, "beta": 102.91}, "sites": [["C", "4e", 0.008, 0.2255, 0.4858], ["C", "4e", 0.0213, 0.3173, 0.4063], ["C", "4e", 0.2308, 0.5255, 0.7149], ["C", "4e", 0.2412, 0.6392, 0.6452], ["C", "4e", 0.3939, 0.7345, 0.1866], ["H", "4e", 0.0693, 0.717, 0.4654], ["H", "4e", 0.0937, 0.6272, 0.0328], ["H", "4e", 0.1092, 0.2425, 0.8607], ["H", "4e", 0.1409, 0.0705, 0.1842], ["H", "4e", 0.2649, 0.512, 0.5424], ["H", "4e", 0.3245, 0.0652, 0.9202], ["H", "4e", 0.3014, 0.679, 0.2323], ["H", "4e", 0.4183, 0.5038, 0.7525], ["H", "4e", 0.4235, 0.6604, 0.1355], ["H", "4e", 0.4252, 0.2288, 0.7758], ["O", "4e", 0.1592, 0.0569, 0.9343], ["O", "4e", 0.3743, 0.5724, 0.5866], ["Br", "4e", 0.0418, 0.5808, 0.8038], ["Br", "4e", 0.3449, 0.1676, 0.5485]], "relaxed_in": "r²SCAN+rVV10", "starting_structure": "a measured one from the Crystallography Open Database"}, "values": {"r²SCAN_gap_without_the_coupling_eV": 5.19, "r²SCAN_gap_with_the_coupling_eV": 5.15, "valence_top_at": "zone-boundary point k = (0.5, 0, 0)", "conduction_bottom_at": "near k = (0.03, 0, −0.06)", "valence_spin_splitting_meV": 0, "valence_spin_splitting_coefficient_α_eV_Å": 0, "conduction_spin_splitting_meV": 0, "conduction_spin_splitting_coefficient_α_eV_Å": 0}, "ground_state": {"method": "r²SCAN+rVV10", "program": "dft", "energy_above_hull_meV_per_atom": 150, "magnetic_order": "none"}, "notes_on_the_results": {"notes": ["Without the coupling, neither edge is a threefold level that lies clear of the other bands, so no split-off energy is given."]}, "run_times": {"this_property": ["r²SCAN single point, 2 runs (76 atoms): 20 s (16 k-points) and 45 s (48 k-points) on 16 vCPUs (Intel Xeon).", "r²SCAN single point with band energies, 4 runs (76 atoms, 16 k-points): from 19 s (bands at 10 k-points) to 54 s (bands at 62 k-points) on 16 vCPUs, summing to 2.1 min.", "r²SCAN+SOC single point with band energies (76 atoms, 16 k-points, with a search for the band edges): 88 min on 16 vCPUs (Intel Xeon).", "Together these used 24 vCPU-hours."]}}